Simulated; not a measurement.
{"formula": "CuAuSi", "space_group": "Fmmm", "property": "plasma frequency and Fermi velocity", "method": {"name": "r²SCAN", "program": "The DFT code and BoltzTraP2 26.3.1", "known_error": "In our tests on 28 metals, its plasma frequencies missed the measured ones by 13% in the median and were mostly too high, most of all in the magnets Fe and FeSn, at 1.7 and 2.6 times the measured."}, "notes": ["BoltzTraP2 interpolated the bands from 366 irreducible k-points. The sums over the Fermi surface are at 300 K, without spin–orbit coupling. The plasma frequency is Drude's, unscreened. All electrons are taken to have one mean free path λ, which isn't calculated. Correlations that make electrons heavier are left out."], "structure": {"cell": {"a": 4.69, "b": 6.826, "c": 11.856}, "sites": [["Cu", "8e", 0.25, 0.25, 0], ["Au", "8i", 0, 0, 0.1776], ["Si", "8i", 0, 0, 0.3917]], "relaxed_in": "r²SCAN", "starting_structure": "a calculated one from the Alexandria database"}, "values": {"plasma_frequency_eV": 4.61, "rms_fermi_velocity_1e5_m_per_s": 9.41, "resistivity_times_mean_free_path_1e-16_ohm_m2": 22.3, "lowest_plasma_frequency_eV": 3.78, "highest_plasma_frequency_eV": 5.35, "resistivity_times_mean_free_path_along_best_axis_1e-16_ohm_m2": 17.3, "resistivity_times_mean_free_path_along_worst_axis_1e-16_ohm_m2": 32.7}, "ground_state": {"method": "r²SCAN", "program": "dft", "energy_above_hull_meV_per_atom": 36, "magnetic_order": "none"}, "notes_on_the_results": {"notes": ["The plasma frequency is 5.35 eV along a, 4.57 along b and 3.78 along c, with a root mean square of 4.61. On their own k-mesh, these sums have 0.15 states per eV and atom at the Fermi level.", "The resistivity times λ is 17.3 × 10⁻¹⁶ Ω m² along a, 21.7 along b and 32.7 along c, with a harmonic mean of 22.3."]}, "run_times": {"this_property": ["r²SCAN single point with band energies, 2 runs (6 atoms, 504 k-points): 15 s (bands at 147 k-points) and 21 s (bands at 320 k-points) on 4 vCPUs (AMD EPYC).", "r²SCAN single point with band energies (6 atoms, 504 k-points, bands at 366 k-points): 9 s on 16 vCPUs (AMD EPYC).", "BoltzTraP2, band interpolation and Boltzmann transport, 2 runs (6 atoms, 4 bands): 8 s (147 irreducible k-points) and 11 s (366 irreducible k-points) on 4 vCPUs (Intel Xeon).", "Together these used 6.1 vCPU-minutes."]}}